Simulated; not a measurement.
{"formula": "MgNi2O4", "space_group": "I4_1/a", "property": "refractive index and optical absorption", "method": {"name": "r²SCAN+U by independent particles, moved to HSE06's gap, without excitons, local fields, phonons or spin–orbit coupling", "program": "dft", "known_error": "We have no test on magnets, and in our tests on 54 other crystals with direct gaps over 1.2 eV, it missed the refractive index measured below the gap by 3% on average."}, "notes": ["HSE06 can hold up moments and open a false gap in a compound that is really a metal, as many with one d electron or a mixed valence are.", "The onsets share the error of HSE06's gap. In our tests on 44 magnetic insulators of 3d metals, HSE06 missed the measured gap, mostly an edge of absorption, by 0.7 eV on average, and was usually too wide.", "Coordinates of k are in the reciprocal axes of the conventional cell.", "The remaining notes are on the crystal's structure and ground state.", "In our tests on oxides, the gap in r²SCAN with a U missed measured ones by 0.5 eV on average, and was about as often too wide as too narrow.", "r²SCAN+U can choose the wrong magnetic order, or give one to a crystal that really has none.", "With a U, an order of the d orbitals can distort a crystal far more than it really does."], "caution": "Some of these results are doubtful; see the notes after them.", "structure": {"origin_choice": 2, "cell": {"a": 5.871, "c": 8.059}, "sites": [["Mg", "4a", 0, 0.25, 0.125], ["Ni", "8d", 0, 0, 0.5], ["O", "16f", 0.0266, 0.0212, 0.7339]], "relaxed_in": "r²SCAN+U (U = 2.4 eV on Ni)", "starting_structure": "a calculated one from the Materials Project"}, "values": {"refractive_index_at_long_wavelengths": 2.41, "electronic_permittivity": 5.83, "refractive_index_at_589_nm": 2.76, "refractive_index_at_589_nm_by_polarisation": {"across c": 2.76, "along c": 2.74}, "birefringence_at_long_wavelengths": 0.088, "birefringence_at_589_nm": 0.017, "abbe_number": null, "onset_of_direct_absorption_at_1_per_μm_eV": 2.41, "onset_above_band_gap_eV": 0.46, "onset_of_direct_absorption_at_10_per_μm_eV": 2.45, "direct_absorption_at_589_nm_per_μm": 0, "efficiency_of_an_ideal_solar_cell_0.5_μm_thick_by_direct_absorption_percent": 11.0}, "ground_state": {"method": "r²SCAN+U", "program": "dft", "energy_above_hull_meV_per_atom": 33, "magnetic_order": "ferromagnetic"}, "notes_on_the_results": {"notes": ["Every transition is moved up by 1.57 eV, which makes the least direct gap 2.41 eV, as in HSE06. The band gap in HSE06 is 1.95 eV, and without phonons nothing is absorbed between the two.", "The transition across r²SCAN+U's least direct gap, at a point near k = (0.22, 0.6, 0), is weak: its Kane energy 2|p|²/m is 0.26 eV, as a mean over polarisations (0.39 across c and 0.00 along c). The first transition at that point whose mean Kane energy is 1 eV or more lies 2.97 eV higher. But absorption is strong just above that gap, so the transition across the least direct gap doesn't describe the edge.", "The polarisations' onsets lie close together: their spread, from where one reaches 1 per μm to where all do, is 0.05 eV.", "Up to 9 eV, the mean ε₂, smoothed, has peaks of 5.0 at 3.0 eV, 6.7 at 4.5 eV and 7.1 at 5.8 eV.", "The mean index rises by 0.3273 from 656 to 486 nm, for an Abbe number of 5.4, which doesn't count, since the crystal absorbs at or near those wavelengths.", "Sunlight (AM1.5G) offers 15.8 mA/cm² above the band gap of 1.95 eV, of which a film 500 nm thick on a mirror, with no reflection at its front, absorbs 7.4 by direct transitions. With only the radiative loss of a perfect absorber with that gap, a film's efficiency would be 11.0%. With so indirect a gap a real film also absorbs with a phonon's help, as silicon does, and could be far more efficient. That is as uncertain as the absorption near the edge.", "The shift exceeds the gap that it corrects, so the strength of the absorption near the edge is uncertain. Where that absorption is strong, the index is uncertain too, even at long wavelengths. In a magnet one shift for all transitions is crude, and those within an ion's own shell, which colour many such crystals, are missing.", "The remaining notes are on the crystal's structure and ground state.", "The crystal's relaxation began in space group C2/m with 14 atoms in the primitive cell, and ended within 0.03 Å of the higher symmetry of space group I4_1/a.", "Another structure of this formula, one from our own calculations in space group Imma, lies 30 meV per atom below the crystal."]}, "run_times": {"this_property": ["HSE06 single point with band energies (14 atoms, 48 k-points, bands at 9 k-points, spin-polarised): 56 s on 16 vCPUs (AMD EPYC).", "r²SCAN+U single point with independent-particle optics, 2 runs (14 atoms, 726 k-points, spin-polarised): 3.3 min (1 k-point for the optics, 38 empty bands) and 41 min (55 empty bands) on 16 vCPUs (AMD EPYC).", "Together these used 12 vCPU-hours."]}}